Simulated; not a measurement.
{"formula": "Cu2CrF6", "space_group": "Pnnm", "property": "orbital make-up of the electronic states", "method": {"name": "r²SCAN+U (U = 3 eV on Cu and 1 eV on Cr), with Löwdin's projections of the states", "program": "our DFT code", "known_error": "In our tests on eleven compounds of Cr to Ni, VASP's U, which acts on other orbitals than our DFT code's, gave the d states 1 to 9 points more of the valence edge, in one made the lowest empty state another band's, and moved the d states' centre up by up to 0.4 eV and the anion's p down by up to 0.6 in the five where those were compared, while another choice of orbitals often changes a share by 10 to 60% of itself."}, "notes": ["Our DFT code projects the states on free atoms' orbitals, made orthogonal by Löwdin's method, and our own script averages over energy, so counts and shares are approximate.", "A shell's centre is the mean energy of the middle 80% of its filled states, over all its element's atoms, and its marks are the means around their 10% and 90% points. Its count includes its share of the bonds, so a formally empty shell has one too.", "What a shell has below the lowest energy that is counted, as in the 2s bands of N, O and F, is left out, so its count can be short.", "Energies are from the Fermi level, and states are counted down to −12 eV. A shell may have gaps between its marks, so its centre is a mean and needn't be a level. Weight in a distant band can pull a mark far out, and the centre too.", "The U lowers the filled states of the shell that it acts on and raises the empty ones, so these figures depend on its size.", "Densities of states are of both spins, and are converged to about 5%, except beside narrow peaks and in dips. Those at the Fermi level are averaged over about 0.1 eV, so beside a steep edge they take in its tail.", "The rest of the states lies in shells that aren't named, such as most elements' outer s, or in no orbital, as between the atoms. Most metals' empty p shells aren't projected on, so their neighbours' counts and shares take in part of that weight.", "The remaining notes are on the crystal's structure and ground state.", "r²SCAN+U can choose the wrong magnetic order, or give one to a crystal that really has none."], "caution": "The crystal's structure or ground state is in some doubt; see the notes after the results.", "values": {"filled_shells": {"Cu 3d": {"electrons_per_atom": 9.5, "centre_eV": -2.88, "lower_mark_eV": -5.4, "upper_mark_eV": -1.7}, "Cr 3d": {"electrons_per_atom": 3.9, "centre_eV": -4.13, "lower_mark_eV": -7.5, "upper_mark_eV": -2.1}, "F 2p": {"electrons_per_atom": 5.7, "centre_eV": -6.06, "lower_mark_eV": -7.5, "upper_mark_eV": -3.9}}, "states_at_the_fermi_level_per_eV_per_atom": 0.42, "mean_states_per_eV_per_atom_in_ranges_from_the_fermi_level": {"−1.5 to 0 eV": 0.074, "−0.3 to 0 eV": 0.37, "0 to 0.3 eV": 0.37, "0 to 1.5 eV": 0.074}, "shares_at_the_fermi_level_percent": {"Cu 3d": 83, "F 2p": 12, "Cr 3d": 3, "the rest": 3}, "states_at_the_fermi_level_per_eV_per_atom_of_its_element": {"Cu 3d": 1.57, "Cr 3d": 0.11, "F 2p": 0.073}}, "structure": {"cell": {"a": 4.821, "b": 5.48, "c": 8.614}, "sites": [["Cu", "4e", 0, 0, 0.1891], ["Cr", "2c", 0, 0.5, 0], ["F", "4g", 0.1766, 0.1833, 0], ["F", "8h", 0.234, 0.6343, 0.1577]], "relaxed_in": "r²SCAN+U (U = 3 eV on Cu and 1 eV on Cr)", "starting_structure": "a calculated one from the Alexandria database"}, "ground_state": {"method": "r²SCAN+U", "program": "our DFT code", "energy_above_hull_meV_per_atom": 75, "magnetic_order": "ferrimagnetic", "kind_of_order_is_decided_in_this_method": false}, "notes_on_the_results": {"notes": ["Within 1.5 eV of the Fermi level the density of states, per eV and atom and averaged over about 0.1 eV, is highest (0.60) at −0.10 eV. It stays above half of that from −0.18 to +0.23 eV. Within 1.5 eV of the Fermi level it is lowest (0.000) at +1.05 eV.", "The remaining notes are on the crystal's structure and ground state.", "The lowest calculated mixture of competing phases rests on the fitted energy of Cu, with which that metal's compounds are usually off by 0.1 eV for each of its atoms, and seldom by over 0.3. Alloys and other metal-rich compounds of Cu are left out in r²SCAN+U, and one of them might lower the mixture.", "The magnetic order is undecided, since the lowest states are too close to rank with confidence.", "The electrons with a U may settle in several states, and this is the lowest that a search found in this cell.", "The crystal comes out as a metal with its U, which suits insulators: a U favours moments, and an order of charges or orbitals that would open a gap can be missed."]}, "run_times": {"this_property": ["Our DFT code, r²SCAN+U single point with density of states (18 atoms, 224 k-points, 1,344-point k-mesh for the density of states, spin-polarised): 1.9 min on 16 vCPUs (AMD EPYC)."]}}